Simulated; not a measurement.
{"formula": "NiGa2Al6", "space_group": "P-62m", "property": "relaxed structure and formation energy", "method": {"name": "r²SCAN", "program": "dft", "known_error": "On alloys and other crystals with few anions or none in our tests, it missed measured formation enthalpies by 0.05 eV per atom and volumes by 1.5% on average. Its competing phases and elements may have used any of our builds. Put on one zero, their energies agreed within 0.13 meV per atom in nine of ten, but about one magnetic run in fifty ended in another state."}, "notes": ["A learned potential took the relaxation's first steps, and DFT finished it. No distortion of lower symmetry was looked for, except any that an order of spins or orbitals brings, so the crystal may be unstable against one.", "The hull is built from a list of measured and predicted phases of these elements, in the same method. Most of those were relaxed by a learned potential and then loosely by DFT, which in a few left the potential's cell as it was.", "In our tests the cohesive energies of 22 transition metals missed by 0.4 eV per atom on average, and a compound carries its elements' errors in proportion.", "The states at the Fermi level are averaged over about 0.1 eV.", "A label such as Al1 counts that element's sites, in the structure's order.", "The formation energy is relative to ferromagnetic fcc Ni, α-Ga and fcc Al.", "Our list of phases has no other structure of this formula, so none was compared."], "values": {"formation_energy_eV_per_atom": -0.159, "energy_above_hull_meV_per_atom": 34, "cohesive_energy_eV_per_atom": 3.7, "band_gap_eV": 0.0, "states_at_fermi_level_per_eV_per_atom": 0.19, "unenhanced_sommerfeld_coefficient_mJ_per_K2_per_mol_of_atoms": 0.44, "density_g_per_cm3": 4.2, "volume_Å3_per_atom": 15.81, "magnetic_order": "none", "dimensions_of_bonding": 3, "is_polar": false, "nearest_neighbours_Å": {"Ni–Al": 2.46, "Ga–Al": 2.58}, "neighbours": {"Ni": "9 Al at 2.46 Å [tricapped trigonal prism]", "Ga": "9 Al (3 at 2.58 and 6 at 2.81 Å)", "Al1": "1 Ni at 2.46 Å, 4 Ga at 2.81 Å and 6 Al (4 at 2.85 and 2 at 3.18 Å)", "Al2": "2 Ni at 2.46 Å, 2 Ga at 2.58 Å and 8 Al (2 at 2.81, 4 at 2.85 and 2 at 3.18 Å)"}, "shortest_distances_of_other_pairs_Å": {"Ni–Ni": 3.7, "Ga–Ga": 3.7}, "lowest_mixture_of_other_formulas": [{"formula": "NiGaAl4", "space_group": "I4_1/amd", "share_of_atoms": 0.667, "formation_energy_eV_per_atom": -0.289, "structure_is_by_analogy": true}, {"formula": "Al", "share_of_atoms": 0.222}, {"formula": "Ga", "share_of_atoms": 0.111}], "energy_above_that_mixture_meV_per_atom": 34}, "structure": {"cell": {"a": 6.667, "c": 3.697}, "sites": [["Ni", "1a", 0, 0, 0], ["Ga", "2d", "1/3", "2/3", 0.5], ["Al", "3f", 0.3689, 0, 0], ["Al", "3g", 0.7567, 0, 0.5]], "relaxed_in": "r²SCAN", "before_relaxation": {"source": "a calculated one from the Alexandria database", "space_group": "P-62m", "cell": {"a": 6.799, "c": 3.643}, "sites": [["Ni", "1a", 0, 0, 0], ["Ga", "2d", "1/3", "2/3", 0.5], ["Al", "3f", 0.3697, 0, 0], ["Al", "3g", 0.7525, 0, 0.5]]}}, "notes_on_the_results": {"notes": ["The relaxed crystal is itself among the listed phases, one from Alexandria.", "No moments survive from a start with parallel spins."]}, "run_times": {"relaxation_and_ground_state": ["The learned potential PET-OMat, first guess at the structure, which DFT may not use (9 atoms): 7 s on 4 vCPUs (Intel Xeon).", "r²SCAN single point, 4 runs (9 atoms): from 6 s (270 k-points, light settings) to 15 s (112 k-points, spin-polarised) on 4 vCPUs (AMD EPYC), summing to 43 s.", "r²SCAN relaxation (9 atoms, 360 k-points, 6 steps): 18 s on 4 vCPUs (AMD EPYC).", "r²SCAN relaxation (9 atoms, 896 k-points, 4 steps): 11 s on 16 vCPUs (AMD EPYC).", "r²SCAN single point with band energies (9 atoms, 396 k-points, bands at 148 k-points): 12 s on 4 vCPUs (AMD EPYC).", "Together these used 8.3 vCPU-minutes."]}}